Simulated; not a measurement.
{"formula": "Tl6SI4", "space_group": "P4/mnc", "property": "relaxed structure and formation energy", "method": {"name": "r²SCAN+rVV10", "program": "our DFT code", "known_error": "On compounds with a large volume per atom in our tests, it missed measured formation enthalpies by 0.06 eV per atom and volumes by 1.7% on average. Its competing phases and elements may have used any of our builds. Put on one zero, their energies agreed within 0.13 meV per atom in nine of ten, but about one magnetic run in fifty ended in another state."}, "notes": ["A learned potential took the relaxation's first steps, and DFT finished it. No distortion of lower symmetry was looked for, except any that an order of spins or orbitals brings, so the crystal may be unstable against one.", "The values with spin–orbit coupling rest on a further run, with no atom moved. All the others leave it out. In our tests on six compounds, our DFT code and VASP differed by 0.01 eV per atom on average in the coupling's effect on the formation energy.", "The hull is built from a list of measured and predicted phases of these elements, in the same method. Most of those were relaxed by a learned potential and then loosely by DFT, which in a few left the potential's cell as it was.", "Without spin–orbit coupling, which lowers free atoms of Tl, Pb, Bi and Po, the cohesive energy is too high.", "A label such as Tl1 counts that element's sites, in the structure's order.", "Our list of phases has no other structure of this formula, so none was compared.", "Without spin–orbit coupling, the gap in r²SCAN+rVV10 of a halide of Tl or Pb is typically about 10% too narrow.", "With spin–orbit coupling a gap in r²SCAN+rVV10 is usually too narrow, so it needn't be nearer the real one than the gap without."], "caution": "Some of these results are doubtful; see the notes after them.", "values": {"formation_energy_eV_per_atom": -0.652, "energy_above_hull_meV_per_atom": 0, "cohesive_energy_eV_per_atom": 2.74, "band_gap_eV": 1.75, "gap_is_direct": true, "least_direct_gap_eV": 1.75, "density_g_per_cm3": 7.31, "volume_Å3_per_atom": 36.45, "magnetic_order": "none", "formation_energy_with_spin_orbit_eV_per_atom": -0.571, "band_gap_with_spin_orbit_eV": 1.51, "least_direct_gap_with_spin_orbit_eV": 1.51, "dimensions_of_bonding": 3, "is_polar": false, "nearest_neighbours_Å": {"Tl–S": 2.89, "Tl–I": 3.45}, "neighbours": {"Tl1": "1 S at 2.89 Å and 4 I at 3.45 Å", "Tl2": "1 S at 3.00 Å, 6 I (4 at 3.46 and 2 at 4.04 Å) and 1 Tl at 3.98 Å", "S": "6 Tl (2 at 2.89 and 4 at 3.00 Å)", "I": "8 Tl (2 at 3.45, 4 at 3.46 and 2 at 4.04 Å)"}, "shortest_distances_of_other_pairs_Å": {"Tl–Tl": 3.86}, "lowest_mixture_of_other_formulas": [{"formula": "TlI", "space_group": "Cmcm", "share_of_atoms": 0.727, "formation_energy_eV_per_atom": -0.724, "structure_is_from": "the Materials Project"}, {"formula": "Tl2S", "space_group": "P3", "share_of_atoms": 0.273, "formation_energy_eV_per_atom": -0.418, "structure_is_from": "the Materials Project"}], "energy_above_that_mixture_meV_per_atom": -11}, "measured": ["Measured at an unlisted temperature: a = 9.176 Å and c = 9.588 Å (Nguyen et al., Chemistry of Materials, 2013; COD 4001792). The relaxed volume is 0.7% smaller. In the measured cell, the relaxed fractional coordinates put every atom within 0.02 Å of its measured place.", "The measured enthalpy of formation is −0.561 eV per atom, at 298 K, by electromotive force measurements, taken here to be of the form with space group P4/mnc (Babanly et al., Russian Journal of Inorganic Chemistry, 2012).", "A measured enthalpy of formation is usually for about 298 K, and from the elements in their standard states. It includes zero-point motion and the heat that the compound and its elements take up from 0 K, which a calculated formation energy leaves out.", "Measured: band gap 2.04 eV.", "Measured: band gap 2.1 eV.", "Measured: band gap 2.04 eV (direct).", "Measured: formation enthalpy -595.1 kJ/mol (298 K, EMF).", "Measured: formation enthalpy -595.1 kJ/mol, or -0.5607 eV/atom (298 K, EMF).", "Measured: volume 36.69 Å³/atom (293 K, diffraction)."], "structure": {"cell": {"a": 9.123, "c": 9.635}, "sites": [["Tl", "4e", 0, 0, 0.2999], ["Tl", "8h", 0.1086, 0.3106, 0], ["S", "2a", 0, 0, 0], ["I", "8g", 0.1623, 0.6623, 0.25]], "relaxed_in": "r²SCAN+rVV10", "before_relaxation": {"source": "a measured one from the Crystallography Open Database", "space_group": "P4/mnc", "cell": {"a": 9.176, "c": 9.588}, "sites": [["Tl", "4e", 0, 0, 0.2984], ["Tl", "8h", 0.1076, 0.3101, 0], ["S", "2a", 0, 0, 0], ["I", "8g", 0.1623, 0.6623, 0.25]]}}, "notes_on_the_results": {"notes": ["Through its 1 S and 4 I, Tl1 shares faces with 4 Tl, edges with 4 Tl, and corners with 13 Tl (Tl–S/I–Tl 125 to 180°). Through its 1 S and 6 I, Tl2 shares faces with 7 Tl, edges with 6 Tl, and corners with 13 Tl.", "The formation energy is relative to hcp Tl, orthorhombic S₈ and solid I₂.", "No moments survive from a start with parallel spins.", "The band gap is direct, at Γ.", "Its band edges weren't searched for again with spin–orbit coupling, so its gap with that may be too wide."]}, "run_times": {"relaxation_and_ground_state": ["Our DFT code, r²SCAN+rVV10 single point (22 atoms, 3×3×3 k-mesh, spin-polarised): 21 s on 16 vCPUs (Intel Xeon).", "Our DFT code, r²SCAN+rVV10 single point (22 atoms, 8 k-points): 9 s on 4 vCPUs (AMD EPYC).", "Our DFT code, r²SCAN+rVV10 relaxation, 2 runs (22 atoms): 19 s (54 k-points, 2 steps) and 24 s (3×3×3 k-mesh, 6 steps) on 16 vCPUs (Intel Xeon).", "Our DFT code, r²SCAN+rVV10 single point with band energies, 2 runs (22 atoms, 3×3×3 k-mesh): 9 s (bands at 5 k-points) and 16 s (bands at 52 k-points) on 16 vCPUs.", "Our DFT code, r²SCAN+rVV10+SOC single point with band energies (22 atoms, 8 k-points, bands at 10 k-points): 25 s on 16 vCPUs (Intel Xeon).", "Together these used 31 vCPU-minutes."]}}